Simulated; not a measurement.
{"formula": "NbNiAs2", "space_group": "Pnma", "property": "plasma frequency and Fermi velocity", "method": {"name": "r²SCAN", "program": "The DFT code and BoltzTraP2 26.3.1", "known_error": "In our tests on 28 metals, its plasma frequencies missed the measured ones by 13% in the median and were mostly too high, most of all in the magnets Fe and FeSn, at 1.7 and 2.6 times the measured."}, "notes": ["BoltzTraP2 interpolated the bands from 1008 irreducible k-points. The sums over the Fermi surface are at 300 K, without spin–orbit coupling. The plasma frequency is Drude's, unscreened. All electrons are taken to have one mean free path λ, which isn't calculated. Correlations that make electrons heavier are left out."], "structure": {"cell": {"a": 5.611, "b": 3.5, "c": 12.578}, "sites": [["Nb", "4c", 0.0074, 0.25, 0.1711], ["Ni", "4c", 0.0191, 0.25, 0.4117], ["As", "4c", 0.1474, 0.25, 0.6907], ["As", "4c", 0.1999, 0.25, 0.9629]], "relaxed_in": "r²SCAN", "starting_structure": "a measured one from the Crystallography Open Database"}, "values": {"plasma_frequency_eV": 2.69, "rms_fermi_velocity_1e5_m_per_s": 3.42, "resistivity_times_mean_free_path_1e-16_ohm_m2": 25.0, "lowest_plasma_frequency_eV": 2.36, "highest_plasma_frequency_eV": 2.87, "resistivity_times_mean_free_path_along_best_axis_1e-16_ohm_m2": 21.9, "resistivity_times_mean_free_path_along_worst_axis_1e-16_ohm_m2": 30.7}, "ground_state": {"method": "r²SCAN", "program": "dft", "energy_above_hull_meV_per_atom": 0, "magnetic_order": "none"}, "notes_on_the_results": {"notes": ["The plasma frequency is 2.87 eV along b, 2.82 along a and 2.36 along c, with a root mean square of 2.69.", "The resistivity times λ is 21.9 × 10⁻¹⁶ Ω m² along b, 23.9 along a and 30.7 along c, with a harmonic mean of 25.0."]}, "run_times": {"this_property": ["r²SCAN single point with band energies, 7 runs (16 atoms, 216 k-points): from 17 s (bands at 70 k-points) to 60 s (bands at 1,008 k-points) on 16 vCPUs (AMD EPYC), summing to 3.4 min.", "BoltzTraP2, band interpolation and Boltzmann transport, 4 runs (16 atoms, 8 bands): from 3 s (70 irreducible k-points) to 7 s (1,008 irreducible k-points) on 4 vCPUs (Intel Xeon), summing to 16 s.", "Together these used 56 vCPU-minutes."]}}